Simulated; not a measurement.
{"formula": "BaAgPdF6", "space_group": "P1", "property": "band gap and magnetic moments under pressure", "method": {"name": "r²SCAN, from cells of slightly less and more volume with the shape and atoms relaxed, at 0 K", "program": "dft", "known_error": "In our tests of r²SCAN on nine mostly stiff crystals without moments, the gap's dE/d ln V was on average 1.0 eV from the measured one and its dE/dP 7 meV per GPa, though a soft crystal's error per GPa can be many times that, and those tests say nothing of a magnet's slopes."}, "notes": ["The remaining notes are on the crystal's structure and ground state.", "r²SCAN can choose the wrong magnetic order, or give one to a crystal that really has none."], "caution": "Some of these results are doubtful; see the notes after them.", "values": {"gap_slope_with_pressure_meV_per_GPa": null, "gap_slope_with_log_volume_eV": null, "least_direct_gap_slope_with_log_volume_eV": null, "log_moment_slope_with_log_volume": 0.01, "hydrostatic_bulk_modulus_GPa": 57.9}, "structure": {"cell": {"a": 4.39, "b": 5.641, "c": 5.853, "alpha": 62.23, "beta": 89.82, "gamma": 90.1}, "sites": [["Ag", "1a", 0, 0, 0], ["Ba", "1a", 0.4363, 0.3428, 0.3136], ["Pd", "1a", 0.7182, 0.6737, 0.6563], ["F", "1a", 0.4748, 0.8888, 0.2895], ["F", "1a", 0.4758, 0.7973, 0.8618], ["F", "1a", 0.4789, 0.3432, 0.7719], ["F", "1a", 0.9472, 0.0093, 0.5568], ["F", "1a", 0.9498, 0.5609, 0.4343], ["F", "1a", 0.9467, 0.4179, 0.0245]], "relaxed_in": "r²SCAN", "starting_structure": "a calculated one from the Alexandria database"}, "ground_state": {"method": "r²SCAN", "program": "dft", "energy_above_hull_meV_per_atom": 20, "band_gap_eV": 1.09, "magnetic_order": "antiferromagnetic"}, "notes_on_the_results": {"notes": ["With 2% less and more volume (steps of 0.02 in ln V), and the shape and atoms relaxed, in the same magnetic order, the pressure changes by +1.27 and −1.05 GPa, which is a bulk modulus of 57.9 GPa. Each 1% of volume changes a by 0.40%, b by 0.35% and c by 0.21%, and the angles too.", "The r²SCAN gap changes by −27 meV when squeezed and by +41 meV when stretched. Those make no single slope. The squeezed side alone gives a dE/d ln V of 1.34 eV and the stretched side 2.04, and neither counts as a result.", "The least direct gap changes by −27 meV when squeezed and by +43 meV when stretched. Those make no single slope. The squeezed side alone gives a dE/d ln V of 1.33 eV and the stretched side 2.17, and neither counts as a result.", "The integral of the spin density's size, which is 0.12 μB per atom, changes by +0.01% when squeezed and by +0.04% when stretched, so d ln m/d ln V is 0.01.", "The remaining notes are on the crystal's structure and ground state.", "Without a U, the gap in r²SCAN of a compound with moments on an open d shell can be several times too narrow."]}, "run_times": {"this_property": ["r²SCAN relaxation in a fixed cell, 11 runs (18 atoms, 160 k-points, spin-polarised): from 46 s (2 steps) to 97 s (6 steps) on 16 vCPUs (AMD EPYC), summing to 14 min.", "r²SCAN single point with band energies, 3 runs (18 atoms, 160 k-points, bands at 60 k-points, spin-polarised): 56 to 60 s each on 16 vCPUs (AMD EPYC), summing to 2.9 min.", "Together these used 4.6 vCPU-hours."]}}